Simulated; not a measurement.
{"formula": "Rb2BiSbO4", "space_group": "C2", "property": "electric field gradients and quadrupole couplings", "method": {"name": "r²SCAN", "program": "dft", "known_error": "In our tests on 74 crystals, 83 quadrupole couplings of various elements lay typically 10% from the measured ones, and within 25% four times in five, though small ones can be far off."}, "notes": ["The gradients are for atoms at rest. Vzz is the tensor's principal value of largest size. A coupling is the size of eQVzz/h, for the isotope's tabulated quadrupole moment Q (Stone, IAEA, INDC(NDS)-0833, 2021, and for Bi arXiv:2503.19488). A site's number counts its element's sites in the structure's order. The gradients are calculated with harder PAW data than usual, which can change the gradients at elements other than Bi by about a tenth.", "Spin–orbit coupling is left out, which can move the gradients at and beside Bi and Sb. In our tests it moved some heavy elements' by next to nothing, and Bi's in Bi₂Se₃ by over half."], "caution": "Some of these results are doubtful; see the notes after them.", "values": {"sites": {"Rb1": {"Vzz_1e21_V_per_m2": -5.5, "asymmetry": 0.65, "isotope": "87Rb", "quadrupole_coupling_size_MHz": 17.7, "highest_NQR_line_MHz": 9.46}, "Rb2": {"Vzz_1e21_V_per_m2": -6.16, "asymmetry": 0.34, "isotope": "87Rb", "quadrupole_coupling_size_MHz": 19.9, "highest_NQR_line_MHz": 10.1}, "Bi": {"Vzz_1e21_V_per_m2": -63.9, "asymmetry": 0.9, "Vzz_axis": "along b", "isotope": "209Bi", "quadrupole_coupling_size_MHz": 652, "highest_NQR_line_MHz": 101}, "Sb": {"Vzz_1e21_V_per_m2": -41.0, "asymmetry": 0.61, "isotope": "121Sb", "quadrupole_coupling_size_MHz": 538, "highest_NQR_line_MHz": 152}, "O1": {"Vzz_1e21_V_per_m2": 7.75, "asymmetry": 0.28, "isotope": "17O", "quadrupole_coupling_size_MHz": 4.8, "highest_NQR_line_MHz": 1.42}, "O2": {"Vzz_1e21_V_per_m2": 8.19, "asymmetry": 0.48, "isotope": "17O", "quadrupole_coupling_size_MHz": 5.07, "highest_NQR_line_MHz": 1.46}}}, "structure": {"cell": {"a": 8.075, "b": 8.71, "c": 5.793, "beta": 123.8}, "sites": [["Rb", "2a", 0, 0, 0], ["Rb", "2b", 0, 0.2743, 0.5], ["Bi", "2a", 0, 0.5456, 0], ["Sb", "2b", 0, 0.734, 0.5], ["O", "4c", 0.1779, 0.5929, 0.4718], ["O", "4c", 0.1781, 0.6985, 0.9531]], "relaxed_in": "r²SCAN", "starting_structure": "a calculated one from the Open Quantum Materials Database"}, "ground_state": {"method": "r²SCAN", "program": "dft", "energy_above_hull_meV_per_atom": 7, "magnetic_order": "none"}, "notes_on_the_results": {"notes": ["By Löwdin's projections, Bi's p orbital along the axis of Vzz holds 0.83 electrons, and the two across it 0.56 each on average. These counts move charge from anions to cations, so they compare only between sites with like neighbours, and to about 0.03 electron. In our tests such counts followed large changes of a gradient, but not always those of about 10%.", "Where the asymmetry is near 1, Vzz's sign and axis say little.", "The remaining notes are on the crystal's structure and ground state.", "Without spin–orbit coupling, a wide gap in r²SCAN of an oxide of Bi is typically within about 10% of the measured edge of absorption."]}, "run_times": {"this_property": ["r²SCAN single point with electric field gradients (8 atoms, 252 k-points, 800 eV cutoff): 90 s on 4 vCPUs (Intel Xeon).", "r²SCAN single point (8 atoms, 252 k-points): 42 s on 4 vCPUs (Intel Xeon).", "Together these used 8.8 vCPU-minutes."]}}